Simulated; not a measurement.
{"material": "amorphous Ga₂O₃ on SiGe", "family": "amorphous insulators on silicon, germanium and other cubic channels", "design": {"channel": "SiGe", "host": "Ga", "guest": null, "share": 0.3, "nitrogen": 0}, "what": "one periodic stack of amorphous Ga₂O₃ and SiGe(001), with two interfaces", "formula": "Ga58Ge44O103Si44", "method": "A stack is periodic, with two abrupt interfaces on SiGe(001), and has no native oxide, interlayer, hydrogen or fixed charge. The insulator has just enough extra anions to take the electrons of the faces' cut bonds. The channel is an unstrained, ordered cell of eight atoms, and not a random alloy. The insulator was melted and quenched between the faces by the learned potential PET-MAD, with every mass set to 25 u, under restraints that keep the channel whole, its back bonds free of anions, the anions apart and the film unpolarised. Then r²SCAN relaxed it for up to about eight steps at one k-point, with the channel's inner planes held, and lined up the two sides by the potentials at their atoms. The insulator's edges are medians over 6 cells of the glass alone, which PET-MAD quenched and r²SCAN relaxed. They are from PBE0 with 1/ε∞ of exact exchange, in one snapshot of PET-MAD's zero-point and 300 K vibrations. The channel's edges are HSE06's at r²SCAN's lattice, with the valence edge raised as spin–orbit coupling raises r²SCAN's. The code is our DFT code, but for the channel's lattice and spin–orbit shift and the glass's ε∞, which are VASP's.", "check_against_measurements": {"summary": "This method failed its check, against internal photoemission from one group on 12 channels and photoemission from seven groups on silicon. Between channels, a change in the insulator's conduction edge over the channel's valence edge was 0.68 eV off (root mean square), where 0.5 was allowed and predicting no change gives 0.70. A change of insulator was 0.69 eV off for electrons, against 0.64, and 0.87 for holes, against 0.92. Without silica, both were about twice as far off as predicting no change. Against internal photoemission, the conduction edges of insulators other than silica lay 0.5 eV too low on silicon, on average, and 0.5 eV too high on germanium. Barriers for holes were 0.7 eV too high on average, and Al₂O₃'s and HfO₂'s on silicon 0.9 to 2.3 eV too high. Nine of the alloy channels weren't compared, SiGe among them. The channel's gap, which the barrier for electrons subtracts, is unchecked, as are the density, the permittivity and the bonds.", "properties": {}}, "caveats": ["The potential feels no long-range field, and it sets where the ions near the interface end up, and so the interface's dipole. Melting eight pairs again in r²SCAN moved their mean barriers by up to 0.7 eV, and the standard errors leave that out.", "A stack has a gap if r²SCAN gives it over 0.3 eV at its one k-point. The others are averaged in, and the mean is unsound if they are the majority.", "By our own rule, a cell is partly crystallised if its cations' strongest Bragg peak is over half a perfect crystal's. Glassy ones have 0.15 to 0.4 of it, and some lie between.", "The hybrid's gaps of these glasses can miss those of real films by about 2 eV either way. Silica's is 9.9 eV against a measured 8.9 (Afanas'ev and Stesmans, 2000)."], "this_stack": {"electron_barrier_ev": null, "hole_barrier_ev": null, "r2scan_gap_at_one_k_point_ev": 0.238}, "mean_of_all_stacks": {"electron_barrier_ev": null, "hole_barrier_ev": null, "percent_with_a_gap": 20.0}, "partly_crystallised": false, "strongest_bragg_peak_of_the_cations": 0.178, "mean_atom_of_the_channel_faces": {"bonds_to_insulator_anions": 2.062, "bonds_to_insulator_cations": 0.0, "bonds_along_the_face": 0.0, "share_with_under_four_bonds": 0.0}, "largest_force_left_ev_angstrom": 0.064, "quench_ps": 15.0, "structure_from_learned_potential": {"lattice_angstrom": [[11.106, 0.0, 0.0], [0.0, 11.106, 0.0], [0.0, 0.0, 33.144]], "sites_fractional": [["Si", 0.0368, 0.006, 0.4158], ["Ge", 0.2428, 0.2195, 0.4174], ["Si", 0.005, 0.4889, 0.4204], ["Ge", 0.28, 0.7851, 0.4226], ["Si", 0.5124, 0.9725, 0.4238], ["Ge", 0.7845, 0.271, 0.417], ["Si", 0.5221, 0.4944, 0.4147], ["Ge", 0.7247, 0.7069, 0.4255], ["Si", 0.1284, 0.371, 0.378], ["Ge", 0.402, 0.1162, 0.3796], ["Si", 0.1416, 0.8781, 0.3736], ["Ge", 0.3836, 0.6249, 0.3809], ["Si", 0.6378, 0.3754, 0.3729], ["Ge", 0.894, 0.1201, 0.3775], ["Si", 0.6282, 0.8597, 0.3792], ["Ge", 0.8868, 0.6241, 0.3804], ["Si", 0.0063, 0.2516, 0.3348], ["Ge", 0.2597, 0.0092, 0.3343], ["Si", 0.0072, 0.752, 0.3367], ["Ge", 0.2507, 0.5037, 0.3374], ["Si", 0.508, 0.2501, 0.3353], ["Ge", 0.7496, 0.9982, 0.3381], ["Si", 0.5026, 0.747, 0.3358], ["Ge", 0.758, 0.5083, 0.3344], ["Si", 0.1223, 0.125, 0.2932], ["Ge", 0.3778, 0.375, 0.2932], ["Si", 0.1223, 0.625, 0.2932], ["Ge", 0.3778, 0.875, 0.2932], ["Si", 0.6223, 0.125, 0.2932], ["Ge", 0.8778, 0.375, 0.2932], ["Si", 0.6223, 0.625, 0.2932], ["Ge", 0.8778, 0.875, 0.2932], ["Si", 0.0027, 0.0, 0.2513], ["Ge", 0.2472, 0.25, 0.2513], ["Si", 0.0027, 0.5, 0.2513], ["Ge", 0.2472, 0.75, 0.2513], ["Si", 0.5027, 0.0, 0.2513], ["Ge", 0.7472, 0.25, 0.2513], ["Si", 0.5027, 0.5, 0.2513], ["Ge", 0.7472, 0.75, 0.2513], ["Si", 0.1223, 0.375, 0.2094], ["Ge", 0.3778, 0.125, 0.2094], ["Si", 0.1223, 0.875, 0.2094], ["Ge", 0.3778, 0.625, 0.2094], ["Si", 0.6223, 0.375, 0.2094], ["Ge", 0.8778, 0.125, 0.2094], ["Si", 0.6223, 0.875, 0.2094], ["Ge", 0.8778, 0.625, 0.2094], ["Si", 0.0027, 0.25, 0.1675], ["Ge", 0.2472, 0.0, 0.1675], ["Si", 0.0027, 0.75, 0.1675], ["Ge", 0.2472, 0.5, 0.1675], ["Si", 0.5027, 0.25, 0.1675], ["Ge", 0.7472, 0.0, 0.1675], ["Si", 0.5027, 0.75, 0.1675], ["Ge", 0.7472, 0.5, 0.1675], ["Si", 0.1223, 0.125, 0.1257], ["Ge", 0.3778, 0.375, 0.1257], ["Si", 0.1223, 0.625, 0.1257], ["Ge", 0.3778, 0.875, 0.1257], ["Si", 0.6223, 0.125, 0.1257], ["Ge", 0.8778, 0.375, 0.1257], ["Si", 0.6223, 0.625, 0.1257], ["Ge", 0.8778, 0.875, 0.1257], ["Si", 0.9994, 0.0013, 0.0843], ["Ge", 0.2513, 0.2521, 0.0821], ["Si", 0.0014, 0.5058, 0.0809], ["Ge", 0.2406, 0.7592, 0.0847], ["Si", 0.5001, 0.0033, 0.0835], ["Ge", 0.7447, 0.2543, 0.0832], ["Si", 0.495, 0.5057, 0.0836], ["Ge", 0.7567, 0.7476, 0.0824], ["Si", 0.1304, 0.387, 0.0406], ["Ge", 0.3776, 0.1242, 0.0387], ["Si", 0.1014, 0.8658, 0.0429], ["Ge", 0.3767, 0.6439, 0.0431], ["Si", 0.6114, 0.377, 0.0424], ["Ge", 0.8822, 0.1334, 0.0425], ["Si", 0.6318, 0.8822, 0.0452], ["Ge", 0.8905, 0.6374, 0.0332], ["Si", 0.0313, 0.2363, 0.0041], ["Ge", 0.2198, 0.0064, 0.0033], ["Si", 0.9965, 0.7218, 0.9723], ["Ge", 0.2319, 0.5467, 0.998], ["Si", 0.5177, 0.2375, 0.9974], ["Ge", 0.73, 0.0309, 0.001], ["Si", 0.5319, 0.7435, 0.0052], ["Ge", 0.7212, 0.5168, 0.999], ["O", 0.3067, 0.1144, 0.5401], ["O", 0.8538, 0.9107, 0.8826], ["O", 0.5852, 0.6795, 0.8179], ["Ga", 0.4239, 0.4093, 0.5749], ["O", 0.2033, 0.6206, 0.5392], ["Ga", 0.68, 0.1064, 0.4983], ["O", 0.0446, 0.4457, 0.7508], ["O", 0.3984, 0.891, 0.4379], ["O", 0.9146, 0.339, 0.882], ["Ga", 0.0866, 0.7981, 0.7602], ["Ga", 0.7766, 0.3828, 0.7561], ["O", 0.4689, 0.6027, 0.6801], ["O", 0.321, 0.5157, 0.9548], ["Ga", 0.1749, 0.543, 0.584], ["O", 0.0765, 0.0217, 0.5245], ["Ga", 0.8871, 0.6355, 0.7118], ["O", 0.2607, 0.5569, 0.7307], ["O", 0.061, 0.9801, 0.6776], ["O", 0.1347, 0.1016, 0.437], ["O", 0.496, 0.267, 0.5934], ["O", 0.2809, 0.2417, 0.4702], ["O", 0.6225, 0.1422, 0.9847], ["O", 0.5097, 0.7561, 0.6003], ["Ga", 0.1707, 0.6202, 0.6876], ["O", 0.7556, 0.5341, 0.7198], ["O", 0.6752, 0.7622, 0.7504], ["O", 0.2038, 0.7752, 0.4679], ["O", 0.6591, 0.7598, 0.8968], ["Ga", 0.6183, 0.5227, 0.6838], ["Ga", 0.713, 0.0158, 0.9014], ["Ga", 0.5252, 0.8358, 0.917], ["O", 0.2338, 0.6083, 0.6353], ["O", 0.7678, 0.5702, 0.8739], ["Ga", 0.2569, 0.0448, 0.5873], ["O", 0.3507, 0.8169, 0.6548], ["Ga", 0.5242, 0.2499, 0.6485], ["Ga", 0.1161, 0.6667, 0.4966], ["O", 0.7569, 0.7375, 0.4763], ["O", 0.1252, 0.651, 0.9745], ["O", 0.1636, 0.6875, 0.7975], ["O", 0.9711, 0.2981, 0.9646], ["O", 0.5283, 0.1954, 0.5072], ["Ga", 0.9203, 0.5882, 0.8091], ["O", 0.1597, 0.775, 0.7085], ["O", 0.007, 0.585, 0.6777], ["Ga", 0.9434, 0.142, 0.54], ["O", 0.1573, 0.2854, 0.8853], ["O", 0.2066, 0.5814, 0.8795], ["O", 0.2144, 0.1587, 0.8117], ["O", 0.4735, 0.2023, 0.8325], ["O", 0.8601, 0.3183, 0.7136], ["Ga", 0.1764, 0.1428, 0.5021], ["Ga", 0.2099, 0.8998, 0.671], ["O", 0.7819, 0.5084, 0.7953], ["Ga", 0.6577, 0.0453, 0.686], ["Ga", 0.0313, 0.3135, 0.7203], ["O", 0.5485, 0.9831, 0.8901], ["Ga", 0.4446, 0.0439, 0.8486], ["Ga", 0.733, 0.798, 0.6549], ["O", 0.7619, 0.2433, 0.47], ["O", 0.4721, 0.3012, 0.9558], ["O", 0.3547, 0.2482, 0.6625], ["O", 0.5408, 0.5199, 0.7474], ["Ga", 0.0332, 0.0638, 0.6295], ["O", 0.9004, 0.4973, 0.5147], ["O", 0.2719, 0.9558, 0.9565], ["O", 0.7527, 0.5905, 0.5621], ["O", 0.6135, 0.6342, 0.9868], ["Ga", 0.3706, 0.1553, 0.7099], ["O", 0.6421, 0.0628, 0.5546], ["Ga", 0.7953, 0.2698, 0.6608], ["Ga", 0.012, 0.2542, 0.9145], ["O", 0.9665, 0.9209, 0.4463], ["Ga", 0.8628, 0.445, 0.5699], ["Ga", 0.9489, 0.0546, 0.7097], ["O", 0.4923, 0.5323, 0.6036], ["O", 0.6187, 0.5851, 0.4357], ["O", 0.0498, 0.0889, 0.9062], ["Ga", 0.1647, 0.4284, 0.8583], ["Ga", 0.4159, 0.6206, 0.733], ["O", 0.0056, 0.0621, 0.8279], ["Ga", 0.2639, 0.8946, 0.9076], ["O", 0.973, 0.7539, 0.5154], ["O", 0.8453, 0.789, 0.6957], ["O", 0.3464, 0.2645, 0.7476], ["Ga", 0.156, 0.122, 0.8625], ["O", 0.8437, 0.3949, 0.627], ["Ga", 0.7902, 0.4224, 0.8987], ["Ga", 0.6104, 0.6217, 0.8684], ["O", 0.0495, 0.1596, 0.7402], ["O", 0.9293, 0.1611, 0.6648], ["O", 0.1209, 0.8389, 0.8856], ["Ga", 0.3979, 0.6586, 0.6328], ["Ga", 0.4771, 0.8951, 0.6298], ["O", 0.4242, 0.0287, 0.6023], ["Ga", 0.4298, 0.3148, 0.4874], ["Ga", 0.5524, 0.4029, 0.924], ["Ga", 0.8964, 0.3399, 0.4942], ["O", 0.9121, 0.6707, 0.9358], ["O", 0.1935, 0.9222, 0.7807], ["O", 0.7057, 0.4454, 0.9477], ["O", 0.017, 0.4986, 0.592], ["Ga", 0.6257, 0.6331, 0.5948], ["O", 0.0509, 0.5023, 0.8266], ["O", 0.696, 0.138, 0.639], ["O", 0.4893, 0.8299, 0.9689], ["O", 0.2641, 0.4022, 0.5944], ["O", 0.5314, 0.1439, 0.6947], ["O", 0.8439, 0.2901, 0.547], ["O", 0.0364, 0.245, 0.5061], ["Ga", 0.8331, 0.7247, 0.8911], ["O", 0.1272, 0.1352, 0.9891], ["O", 0.8388, 0.0371, 0.5106], ["O", 0.7014, 0.2693, 0.7851], ["O", 0.6079, 0.0237, 0.4553], ["O", 0.9038, 0.3851, 0.4367], ["O", 0.6957, 0.6352, 0.6465], ["O", 0.7409, 0.1136, 0.857], ["O", 0.9153, 0.0704, 0.5894], ["Ga", 0.2216, 0.2967, 0.6347], ["O", 0.7644, 0.8714, 0.6079], ["Ga", 0.5799, 0.8316, 0.7911], ["Ga", 0.6452, 0.2441, 0.835], ["O", 0.4194, 0.4338, 0.5227], ["Ga", 0.3449, 0.9095, 0.7593], ["O", 0.0729, 0.5562, 0.456], ["O", 0.1528, 0.169, 0.6087], ["O", 0.9432, 0.6873, 0.762], ["Ga", 0.6613, 0.6052, 0.7711], ["O", 0.1672, 0.938, 0.615], ["O", 0.7841, 0.0178, 0.7194], ["Ga", 0.8354, 0.6519, 0.5149], ["O", 0.4912, 0.5384, 0.8958], ["O", 0.2713, 0.4178, 0.8139], ["O", 0.7701, 0.9877, 0.9509], ["O", 0.4553, 0.3896, 0.439], ["O", 0.635, 0.3611, 0.6686], ["O", 0.9726, 0.9298, 0.756], ["O", 0.7476, 0.9153, 0.8002], ["Ga", 0.1008, 0.0623, 0.7819], ["Ga", 0.7529, 0.0291, 0.5948], ["O", 0.1025, 0.3576, 0.6694], ["O", 0.3149, 0.9978, 0.7117], ["O", 0.645, 0.3464, 0.8796], ["Ga", 0.1692, 0.5165, 0.7787], ["Ga", 0.3412, 0.6087, 0.9112], ["Ga", 0.9595, 0.9179, 0.5011], ["Ga", 0.988, 0.4543, 0.6442], ["Ga", 0.339, 0.2674, 0.8007], ["Ga", 0.4862, 0.1324, 0.5582], ["O", 0.2958, 0.024, 0.8729], ["O", 0.3776, 0.7708, 0.8976], ["O", 0.9436, 0.7117, 0.8468], ["O", 0.4665, 0.9547, 0.8007], ["Ga", 0.8121, 0.8676, 0.7483], ["O", 0.431, 0.7705, 0.7566], ["Ga", 0.113, 0.6988, 0.8519], ["O", 0.5994, 0.8994, 0.6689], ["Ga", 0.8516, 0.0037, 0.8311], ["Ga", 0.9969, 0.9326, 0.9135], ["O", 0.0073, 0.8659, 0.9631]]}, "structure_after_r2scan": {"lattice_angstrom": [[11.106, 0.0, 0.0], [0.0, 11.106, 0.0], [0.0, 0.0, 33.144]], "sites_fractional": [["Si", 0.0275, 0.0028, 0.4159], ["Ge", 0.2335, 0.2204, 0.4167], ["Si", 0.9936, 0.4825, 0.42], ["Ge", 0.2702, 0.7813, 0.4224], ["Si", 0.4981, 0.9678, 0.422], ["Ge", 0.7716, 0.2673, 0.4152], ["Si", 0.5189, 0.4944, 0.4141], ["Ge", 0.7161, 0.7083, 0.4237], ["Si", 0.1209, 0.3687, 0.3777], ["Ge", 0.3937, 0.1169, 0.3802], ["Si", 0.1353, 0.8757, 0.3743], ["Ge", 0.3775, 0.6237, 0.3816], ["Si", 0.6308, 0.3742, 0.3719], ["Ge", 0.8858, 0.1182, 0.3777], ["Si", 0.6193, 0.8577, 0.3786], ["Ge", 0.8814, 0.624, 0.3808], ["Si", 0.0011, 0.2481, 0.3345], ["Ge", 0.2553, 0.0057, 0.3344], ["Si", 0.0039, 0.7501, 0.3363], ["Ge", 0.2478, 0.5008, 0.3372], ["Si", 0.5034, 0.2472, 0.3348], ["Ge", 0.7449, 0.994, 0.3375], ["Si", 0.4975, 0.7434, 0.3352], ["Ge", 0.7554, 0.5056, 0.3341], ["Si", 0.1223, 0.125, 0.2932], ["Ge", 0.3778, 0.375, 0.2932], ["Si", 0.1223, 0.625, 0.2932], ["Ge", 0.3778, 0.875, 0.2932], ["Si", 0.6223, 0.125, 0.2932], ["Ge", 0.8778, 0.375, 0.2932], ["Si", 0.6223, 0.625, 0.2932], ["Ge", 0.8778, 0.875, 0.2932], ["Si", 0.0027, 0.0, 0.2513], ["Ge", 0.2472, 0.25, 0.2513], ["Si", 0.0027, 0.5, 0.2513], ["Ge", 0.2472, 0.75, 0.2513], ["Si", 0.5027, 0.0, 0.2513], ["Ge", 0.7472, 0.25, 0.2513], ["Si", 0.5027, 0.5, 0.2513], ["Ge", 0.7472, 0.75, 0.2513], ["Si", 0.1223, 0.375, 0.2094], ["Ge", 0.3778, 0.125, 0.2094], ["Si", 0.1223, 0.875, 0.2094], ["Ge", 0.3778, 0.625, 0.2094], ["Si", 0.6223, 0.375, 0.2094], ["Ge", 0.8778, 0.125, 0.2094], ["Si", 0.6223, 0.875, 0.2094], ["Ge", 0.8778, 0.625, 0.2094], ["Si", 0.0027, 0.25, 0.1675], ["Ge", 0.2472, 0.0, 0.1675], ["Si", 0.0027, 0.75, 0.1675], ["Ge", 0.2472, 0.5, 0.1675], ["Si", 0.5027, 0.25, 0.1675], ["Ge", 0.7472, 0.0, 0.1675], ["Si", 0.5027, 0.75, 0.1675], ["Ge", 0.7472, 0.5, 0.1675], ["Si", 0.1223, 0.125, 0.1257], ["Ge", 0.3778, 0.375, 0.1257], ["Si", 0.1223, 0.625, 0.1257], ["Ge", 0.3778, 0.875, 0.1257], ["Si", 0.6223, 0.125, 0.1257], ["Ge", 0.8778, 0.375, 0.1257], ["Si", 0.6223, 0.625, 0.1257], ["Ge", 0.8778, 0.875, 0.1257], ["Si", 0.9982, 0.0008, 0.0847], ["Ge", 0.2496, 0.2517, 0.0823], ["Si", 0.9976, 0.5062, 0.0813], ["Ge", 0.2374, 0.7613, 0.0851], ["Si", 0.4975, 0.0042, 0.0838], ["Ge", 0.7401, 0.256, 0.0836], ["Si", 0.4902, 0.5059, 0.0831], ["Ge", 0.7541, 0.749, 0.0823], ["Si", 0.1218, 0.3821, 0.0412], ["Ge", 0.3663, 0.1146, 0.0384], ["Si", 0.0896, 0.8572, 0.0435], ["Ge", 0.364, 0.6401, 0.0419], ["Si", 0.6004, 0.3703, 0.0424], ["Ge", 0.8756, 0.1312, 0.0433], ["Si", 0.6247, 0.8789, 0.0451], ["Ge", 0.879, 0.631, 0.0331], ["Si", 0.0228, 0.2323, 0.0045], ["Ge", 0.2045, 0.9972, 0.0039], ["Si", 0.969, 0.7072, 0.9715], ["Ge", 0.2109, 0.5414, 0.9978], ["Si", 0.5053, 0.2288, 0.9993], ["Ge", 0.722, 0.0298, 0.0015], ["Si", 0.5198, 0.7418, 0.0061], ["Ge", 0.7033, 0.5095, 0.9983], ["O", 0.2773, 0.1064, 0.5363], ["O", 0.805, 0.8936, 0.8813], ["O", 0.5474, 0.6754, 0.8195], ["Ga", 0.3888, 0.3927, 0.5746], ["O", 0.1764, 0.6165, 0.541], ["Ga", 0.6576, 0.1025, 0.4966], ["O", 0.0055, 0.4207, 0.7442], ["O", 0.3847, 0.8889, 0.4385], ["O", 0.8755, 0.3265, 0.8836], ["Ga", 0.041, 0.7759, 0.7579], ["Ga", 0.7205, 0.3679, 0.7537], ["O", 0.4361, 0.5841, 0.6819], ["O", 0.291, 0.5003, 0.9535], ["Ga", 0.1393, 0.5306, 0.5831], ["O", 0.0558, 0.0165, 0.5263], ["Ga", 0.8373, 0.6137, 0.7102], ["O", 0.2181, 0.5389, 0.7297], ["O", 0.0186, 0.9588, 0.675], ["O", 0.1265, 0.0981, 0.4385], ["O", 0.4549, 0.2465, 0.5915], ["O", 0.2617, 0.2498, 0.4697], ["O", 0.6121, 0.1368, 0.9841], ["O", 0.4664, 0.7324, 0.5975], ["Ga", 0.126, 0.5995, 0.6871], ["O", 0.6987, 0.5175, 0.7166], ["O", 0.6282, 0.7464, 0.75], ["O", 0.1947, 0.765, 0.4683], ["O", 0.618, 0.7451, 0.8991], ["Ga", 0.5829, 0.5052, 0.674], ["Ga", 0.6676, 0.0002, 0.9005], ["Ga", 0.4791, 0.8195, 0.9179], ["O", 0.1969, 0.5879, 0.6359], ["O", 0.7265, 0.5568, 0.8722], ["Ga", 0.2124, 0.0266, 0.5797], ["O", 0.3133, 0.799, 0.6527], ["Ga", 0.4796, 0.2318, 0.6462], ["Ga", 0.0994, 0.6614, 0.4956], ["O", 0.7442, 0.7431, 0.4753], ["O", 0.1019, 0.6414, 0.9712], ["O", 0.1139, 0.665, 0.7957], ["O", 0.958, 0.2959, 0.966], ["O", 0.5045, 0.1914, 0.5058], ["Ga", 0.8783, 0.5681, 0.8078], ["O", 0.1173, 0.7561, 0.7065], ["O", 0.9615, 0.5693, 0.6762], ["Ga", 0.9209, 0.1355, 0.5397], ["O", 0.1151, 0.2663, 0.8831], ["O", 0.1627, 0.5609, 0.8762], ["O", 0.1699, 0.1378, 0.8112], ["O", 0.4273, 0.1843, 0.8334], ["O", 0.8078, 0.3014, 0.712], ["Ga", 0.1519, 0.14, 0.4976], ["Ga", 0.1707, 0.8805, 0.669], ["O", 0.7377, 0.4949, 0.792], ["Ga", 0.6183, 0.0245, 0.6806], ["Ga", 0.9798, 0.2869, 0.7151], ["O", 0.5046, 0.9671, 0.8904], ["Ga", 0.3954, 0.0264, 0.8495], ["Ga", 0.6971, 0.781, 0.6497], ["O", 0.7436, 0.2367, 0.4684], ["O", 0.4473, 0.2897, 0.9589], ["O", 0.3112, 0.2329, 0.6615], ["O", 0.4834, 0.5011, 0.7587], ["Ga", 0.9995, 0.0495, 0.6281], ["O", 0.8726, 0.4903, 0.5134], ["O", 0.2509, 0.9431, 0.9562], ["O", 0.717, 0.5795, 0.5583], ["O", 0.6004, 0.6326, 0.9876], ["Ga", 0.3303, 0.1339, 0.7075], ["O", 0.61, 0.0496, 0.5516], ["Ga", 0.7563, 0.2532, 0.658], ["Ga", 0.9758, 0.2441, 0.9156], ["O", 0.958, 0.9201, 0.4475], ["Ga", 0.827, 0.4371, 0.5672], ["Ga", 0.9077, 0.0304, 0.7082], ["O", 0.461, 0.5085, 0.6067], ["O", 0.6174, 0.5822, 0.4357], ["O", 0.9987, 0.0768, 0.9067], ["Ga", 0.1169, 0.4085, 0.8553], ["Ga", 0.3745, 0.5986, 0.7347], ["O", 0.9603, 0.0429, 0.8266], ["Ga", 0.211, 0.8767, 0.9098], ["O", 0.9541, 0.7462, 0.5154], ["O", 0.7962, 0.767, 0.6937], ["O", 0.3162, 0.2357, 0.7476], ["Ga", 0.107, 0.1003, 0.8624], ["O", 0.8038, 0.3811, 0.6249], ["Ga", 0.7481, 0.4088, 0.8975], ["Ga", 0.5694, 0.6116, 0.8692], ["O", 0.0023, 0.1377, 0.7393], ["O", 0.8985, 0.1517, 0.6656], ["O", 0.0783, 0.8191, 0.8849], ["Ga", 0.3615, 0.6389, 0.6343], ["Ga", 0.4342, 0.8761, 0.6242], ["O", 0.3832, 0.0064, 0.5958], ["Ga", 0.4127, 0.3169, 0.4861], ["Ga", 0.5144, 0.3937, 0.9249], ["Ga", 0.8751, 0.3332, 0.4924], ["O", 0.8798, 0.6605, 0.935], ["O", 0.1454, 0.9023, 0.7786], ["O", 0.6693, 0.4389, 0.9464], ["O", 0.9805, 0.4884, 0.5906], ["Ga", 0.5845, 0.6152, 0.589], ["O", 0.0018, 0.4669, 0.821], ["O", 0.6649, 0.1201, 0.636], ["O", 0.4777, 0.833, 0.9707], ["O", 0.2275, 0.3875, 0.5921], ["O", 0.4881, 0.1182, 0.689], ["O", 0.8193, 0.2817, 0.5453], ["O", 0.0128, 0.2377, 0.5052], ["Ga", 0.7967, 0.7078, 0.8904], ["O", 0.1135, 0.1277, 0.9886], ["O", 0.8159, 0.0291, 0.5113], ["O", 0.6509, 0.2565, 0.7848], ["O", 0.5926, 0.0159, 0.4548], ["O", 0.8899, 0.3796, 0.4359], ["O", 0.6597, 0.6193, 0.6403], ["O", 0.6943, 0.0978, 0.8558], ["O", 0.8823, 0.0638, 0.5889], ["Ga", 0.1816, 0.2808, 0.6316], ["O", 0.7378, 0.8575, 0.6042], ["Ga", 0.5359, 0.8207, 0.7909], ["Ga", 0.5974, 0.229, 0.835], ["O", 0.402, 0.4311, 0.5237], ["Ga", 0.2985, 0.8907, 0.7588], ["O", 0.0558, 0.5437, 0.4583], ["O", 0.1155, 0.1537, 0.6049], ["O", 0.8991, 0.6632, 0.7595], ["Ga", 0.6107, 0.5914, 0.7725], ["O", 0.1322, 0.9256, 0.6134], ["O", 0.7411, 0.9978, 0.7154], ["Ga", 0.8134, 0.6459, 0.5122], ["O", 0.4504, 0.5231, 0.8942], ["O", 0.2253, 0.3952, 0.8114], ["O", 0.7624, 0.0004, 0.9468], ["O", 0.4508, 0.393, 0.4399], ["O", 0.5926, 0.3406, 0.6654], ["O", 0.9251, 0.9056, 0.7532], ["O", 0.702, 0.9047, 0.7977], ["Ga", 0.0576, 0.0451, 0.7813], ["Ga", 0.7224, 0.0143, 0.5903], ["O", 0.0616, 0.3408, 0.6658], ["O", 0.2695, 0.9787, 0.7104], ["O", 0.6031, 0.3307, 0.8795], ["Ga", 0.122, 0.4899, 0.7758], ["Ga", 0.2963, 0.5897, 0.9087], ["Ga", 0.9374, 0.9103, 0.5014], ["Ga", 0.9482, 0.4404, 0.6419], ["Ga", 0.2953, 0.2462, 0.8], ["Ga", 0.4512, 0.1158, 0.5538], ["O", 0.2472, 0.0049, 0.8733], ["O", 0.3331, 0.7538, 0.9005], ["O", 0.9042, 0.6889, 0.8455], ["O", 0.4178, 0.9386, 0.801], ["Ga", 0.7638, 0.8498, 0.746], ["O", 0.3858, 0.754, 0.7557], ["Ga", 0.0742, 0.6897, 0.851], ["O", 0.561, 0.8801, 0.662], ["Ga", 0.8055, 0.9878, 0.8305], ["Ga", 0.917, 0.9414, 0.9234], ["O", 0.9751, 0.8538, 0.9644]]}, "definitions": "The barrier for holes is the channel's valence edge less the insulator's, and that for electrons is the insulator's conduction edge less the channel's. By our own rule, the glass's valence edge passes over one filled level for every 20 anions, which in oxides usually puts it 0.2 to 0.7 eV under the highest, and with nitrogen can put it further. Its conduction edge passes over up to as many empty levels that are spread over fewer than ten atoms.", "notes_on_the_results": {"why_null": "Most of this design's stacks have no gap, so charge can cross their interfaces and pin the line-up. The mean barriers are left null, as are those of each stack with no gap."}, "run_times": ["r²SCAN and HSE06 on the channel's crystal in our DFT code (8 atoms): 40 s on 16 vCPUs (AMD EPYC).", "melt, quench and vibrations of the glass with PET-MAD, 6 runs (125 atoms): 2,142 to 2,286 s each on 4 vCPUs (AMD EPYC).", "r²SCAN relaxation of the glass in our DFT code, 6 runs (125 atoms): 135 to 645 s each on 16 vCPUs (AMD EPYC, Intel Xeon).", "levels of the glass in our DFT code, once with HSE06 and twice with dielectric-dependent PBE0, 6 runs (125 atoms): 434 to 827 s each on 16 vCPUs (AMD EPYC).", "melt and quench of the insulator on the channel with PET-MAD, 10 runs (249 atoms): 562 to 6,340 s each on 16 vCPUs (AMD EPYC, Intel Xeon).", "r²SCAN relaxation of the stack in our DFT code, 10 runs (249 atoms): 176 to 608 s each on 16 vCPUs (AMD EPYC, Intel Xeon)."]}